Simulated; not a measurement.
{"material": "amorphous Ta₇₃Ti₁₉Zr₈ oxide", "nominal_atomic_percent": {"O": 70.28, "Ta": 21.69, "Ti": 5.65, "Zr": 2.38}, "how_its_cells_were_made": "The learned potential PET-MAD-S 1.6 cooled 6 melts of about 101 atoms (starting temperature 3900 to 4500 K) at 87 to 99 K/ps, with its pressure corrected to DFT's, to 45% of their starting temperature, and then to 300 K in a few ps. VASP, in r²SCAN+rVV10 without spin, then relaxed each glass's atoms and volume at 0 K. Springs kept the hot anions from pairing. So fast a quench leaves more disorder than a real glass has, and the composition may really crystallise or unmix.", "cell": "Number 6 of 6. One cell's values scatter about the glass's.", "atoms_in_the_cell": {"O": 71, "Ta": 22, "Ti": 6, "Zr": 2}, "structure": {"method": "A learned potential's quench, last relaxed in r²SCAN+rVV10 by our DFT code.", "cubic_cell_side_angstrom": 10.97, "positions_angstrom": {"O": [[5.08, 7.51, 5.48], [0.56, 5.94, 8.4], [1.69, 0.16, 0.08], [0.1, 7.96, 4.18], [8.33, 0.02, 9.84], [4.41, 3.91, 2.31], [1.5, 0.67, 8.69], [8.88, 5.45, 6.89], [4.9, 2.11, 6.64], [1.58, 1.52, 2.98], [1.4, 7.89, 10.29], [9.56, 3.59, 2.19], [7.73, 0.67, 7.21], [0.46, 0.84, 6.16], [10.4, 1.38, 1.21], [10.44, 9.6, 10.49], [2.69, 5.43, 6.89], [10.57, 6.19, 2.5], [5.66, 10.36, 10.11], [3.51, 0.02, 5.47], [4.24, 4.23, 5.11], [7.8, 0.96, 2.7], [0.27, 9.55, 7.93], [8.6, 2.63, 5.35], [5.41, 0.25, 1.77], [7.53, 8.0, 5.98], [6.44, 7.9, 10.15], [5.68, 8.79, 3.22], [0.36, 5.37, 4.98], [4.54, 5.83, 10.77], [0.55, 2.69, 9.68], [2.97, 9.6, 8.88], [7.56, 9.64, 1.08], [5.63, 9.71, 7.51], [9.43, 7.23, 9.36], [10.23, 7.5, 6.66], [1.7, 5.48, 10.68], [9.12, 7.46, 1.06], [5.15, 4.52, 7.74], [7.52, 3.15, 7.86], [2.73, 6.63, 4.58], [9.29, 10.22, 5.83], [10.36, 9.66, 2.2], [1.04, 10.44, 4.24], [3.68, 1.97, 0.83], [2.58, 3.05, 8.44], [7.41, 5.49, 0.42], [2.2, 2.49, 6.07], [1.9, 4.36, 3.0], [8.13, 9.05, 8.2], [3.95, 1.23, 9.53], [7.08, 6.16, 8.38], [8.24, 6.53, 3.34], [9.08, 2.76, 10.24], [9.92, 1.24, 3.95], [4.29, 7.36, 8.13], [5.63, 6.19, 3.18], [6.69, 5.16, 5.32], [6.4, 10.76, 4.94], [8.12, 8.94, 3.64], [7.38, 4.19, 2.79], [3.71, 1.88, 3.87], [2.16, 8.47, 6.36], [3.94, 8.42, 10.9], [6.58, 2.06, 10.23], [10.91, 3.69, 7.09], [10.13, 5.04, 0.21], [1.54, 3.0, 0.84], [6.28, 2.51, 4.15], [2.38, 6.98, 1.99], [9.89, 1.54, 7.91]], "Ta": [[1.09, 9.82, 9.56], [6.57, 7.47, 4.23], [7.22, 9.86, 6.62], [8.27, 2.56, 3.51], [3.43, 7.15, 6.33], [5.52, 4.38, 3.72], [1.37, 6.07, 3.45], [5.24, 0.99, 10.9], [2.29, 1.78, 10.32], [10.56, 3.11, 0.36], [0.02, 0.4, 2.7], [6.8, 10.24, 2.58], [8.74, 5.43, 1.75], [10.76, 5.51, 6.71], [9.67, 8.03, 2.88], [4.64, 8.95, 9.17], [6.98, 4.71, 7.13], [8.14, 1.64, 9.04], [0.9, 2.14, 7.64], [3.61, 3.76, 6.93], [2.94, 6.85, 0.25], [5.03, 1.18, 5.09]], "Ti": [[2.12, 0.97, 4.81], [2.86, 2.89, 2.32], [6.23, 6.17, 10.16], [8.66, 7.35, 7.69], [0.21, 6.36, 10.07], [9.45, 1.06, 6.13]], "Zr": [[8.56, 9.0, 10.37], [0.31, 9.26, 5.92]]}}, "density": {"method": "The volume that VASP's r²SCAN+rVV10 gave after the learned potential's quench.", "known_error": "It was 4% from the measured density (root mean square) in 45 oxide glasses and dense films.", "g_per_cm3": 7.03}, "thermal_conductivity": {"method": "Calculated by the harmonic theory of Allen and Feldman, in r²SCAN+rVV10 without spin, by our plane-wave PAW DFT code. That relaxed the cell's atoms again at its volume, to 0.003 eV/Å, and found its force constants by perturbation theory, at 500 eV and Γ. They were interpolated to 4×4×4 wavevectors, with the long-ranged forces of the Born charges. A mode's diffusivity sums its couplings to the others by the heat flux, and we gave that sum's delta function a Gaussian's standard deviation of 1.1 meV, which is four spacings of the lower half of the modes. The modes have Bose–Einstein statistics, and the structure is frozen at every temperature. Anharmonicity, the long free paths of sound waves, any electrons' heat and a film's interfaces are left out.", "known_error": "It usually reads low, and it failed its check on films. For about 55 bulk oxide glasses at room temperature, it gave a median 0.8 of the measured value, and 0.65 to 1.1 for eight in ten. About a quarter of those were measured as diffusivities, which we multiplied by our own heat capacities. For 19 oxide and nitride films the median was 0.8 too, but that range was 0.5 to 1.6, and it predicted the changes between one laboratory's films no better than assuming none. In–Zn and In–Ga–Zn oxides read 0.45 to 0.75, and no oxide of Hf or Zr could be checked. Other temperatures are nearly unchecked, and the cold values can be much lower still, as Si₃N₄'s was at 100 K.", "at_300_k_w_per_m_k": 0.76, "along_x_y_and_z_at_300_k_w_per_m_k": [0.82, 0.695, 0.764], "by_temperature_w_per_m_k": {"100 K": 0.379, "150 K": 0.523, "200 K": 0.628, "250 K": 0.704, "300 K": 0.76, "400 K": 0.832, "500 K": 0.875, "600 K": 0.901}}, "dielectric_response": {"method": "Perturbation theory in r²SCAN+rVV10 by our DFT code, on a shifted 2×2×2 mesh, with the ions' part from the harmonic modes at Γ. One soft mode can dominate that part in a cell.", "known_error": "These weren't themselves checked against measurements. In 356 oxide cells both constants were a median 2% above those of a method in VASP, whose static constant erred by about 25% against measured oxides. That one was 1.6 to 1.8 times too high for five of nine films with much La or Zr, and only 0.4 to 0.6 of the four highest measured constants, those of Nb₂O₅, SrTa₂O₆, LaLuO₃ and a bismuth borate.", "electronic_dielectric_constant": 4.63, "static_dielectric_constant": 20.3, "mean_born_charges_e": {"O": -2.54, "Ta": 6.33, "Ti": 4.85, "Zr": 6.12}}, "run_times": ["r²SCAN+rVV10 relaxation, perturbation theory with a field and Allen–Feldman sums in our DFT code (101 atoms): 592 s on 16 vCPUs (AMD EPYC)."]}